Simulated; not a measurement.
{"material": "amorphous SiO₂/largely crystalline HfO₂ with an oxide layer of 75% Nb and 25% Al", "family": "dipole layers between amorphous silica and largely crystalline hafnia", "design": {"dopant": "Nb", "codopant": "Al", "share": 25}, "added_cations_1e14_per_cm2": {"Al": 1.81, "Nb": 5.44}, "method": "Learned potentials made this structure. NEP89 quenched the two films, and PET-MAD relaxed them, and then, with every mass set to 25 u, melted the middle of the stack at 5000 K, held it at 3200 K for 4.5 ps, cooled it to 1400 K in 9 ps and then to 100 K, and relaxed it. r²SCAN at 500 eV (PAW, Γ point, dipole correction) then relaxed it for up to 12 steps, towards 0.12 eV/Å. Atoms tagged 0 stayed where the potentials put them, and those tagged 2 moved as one body. The undoped stacks' and crystalline oxides' values were calculated beforehand in the DFT code, with the same PAW files. A threshold shift is the vacuum step of a blank, which is the same stack with a layer of HfO₂, less this stack's.", "check_against_measurements": "This method missed its check: for six elements, differences between mean shifts were 0.32 V off, where 0.25 was allowed and predicting no change gives 0.44. That supports a large change's direction, and not its size. The other quantities are unchecked. Measured with Al alone, in other stacks: +40 mV for each 10¹⁴/cm² (Suarez-Segovia et al., IEEE Electron Device Letters), and +0.12 V for 0.56 nm of its oxide (Zheng et al., IEEE Transactions on Electron Devices, 2022). No measured shift was compared for Nb.", "limits": "There is no silicon channel, gate metal or fixed charge, and the layer was put at the interface by hand. The potentials have no explicit long-range electrostatics. PET-MAD's energies favour large dipoles more than r²SCAN's do, so it probably exaggerates differences between layers. The slab's free faces can set its gap. The melt's height is fixed by an assumed volume for each oxide, which the added thickness mostly repeats.", "note": "This is one small glass. Its step scatters from glass to glass by 0.6 to 1.2 V, depending on the layer, so only the mean of many is a prediction. A state's shares are as the DFT code divides it among the atoms, and another division would give other shares.", "zero_of_the_shifts": "The blank only adds HfO₂ to HfO₂, which should shift nothing, yet its vacuum step lies 0.26 ± 0.05 V from that of the stack with no layer, for an unknown cause. So the zero of these shifts is unsure by about that much, and those from the blank were mostly more negative than the measured ones. This layer's mean shift is negative from the blank and positive from the stack with no layer, so the calculation doesn't show which way it moves a threshold.", "threshold_shift_of_all_cells_V": {"mean": -0.023, "standard_error": 0.067, "cells": 127, "mean_from_the_stack_with_no_layer": 0.238}, "r2SCAN": {"vacuum_step_hafnia_less_silica_eV": -2.618, "slab_gap_eV": 3.063, "highest_filled_state_shares": {"O": 0.95, "Si": 0.04, "Hf": 0.0, "Nb": 0.0, "Al": 0.0}, "lowest_empty_state_shares": {"O": 0.32, "Si": 0.0, "Hf": 0.04, "Nb": 0.64, "Al": 0.0}, "threshold_shift_V": 0.763, "largest_force_left_eV_per_angstrom": 0.081, "dopants": {"Al": {"effective_coordination_number": 3.93, "oxygen_bond_angstrom": 1.758, "share_of_its_oxygens_on_Si": 0.25, "share_of_its_oxygens_on_Hf": 0.25}, "Nb": {"effective_coordination_number": 4.21, "oxygen_bond_angstrom": 1.898, "share_of_its_oxygens_on_Si": 0.09, "share_of_its_oxygens_on_Hf": 0.41}}, "Si_O_Si_bridges": 46, "oxygens_on_one_Si": 4, "O_O_bonds": 0}, "structure_from_the_learned_potentials": {"cell_angstrom": [10.5, 10.5, 30.0], "elements": "O O O O O O O O O O Si O O Si O Si O Si Si Si O O Si O Si Si O O O O O O O O O Si Si Si Si O O O O Si Si Si Si O O O O O O Si O Si Si Si O Si Si O O O Si O O O O O O O Hf O O Hf O O O Hf Hf O Hf O Hf Hf Hf Hf O Hf O O Hf O O O Hf Hf Hf O O O O O O O O O O O O Hf Hf O Hf Hf O O O Hf O O Hf O O O O O Hf O O O O O O Hf O O Hf O O O O Hf O O O O O O Nb O Nb O O Al Nb O O O O O Nb Nb O O Nb O O Al", "tags": "00000010100110011001011100111000000101111111001101010010101110101011111111121122221111221121212211222221111222121122121111112121212212212211222211111111111111111111111111", "positions_angstrom": [[5.554, 1.892, 6.46], [6.562, 4.452, 5.952], [10.26, 9.547, 7.898], [0.335, 1.472, 9.016], [4.855, 10.169, 7.825], [3.696, 0.195, 5.484], [9.877, 4.266, 11.917], [0.95, 10.071, 5.571], [1.213, 9.048, 12.874], [6.982, 8.707, 7.926], [5.445, 3.518, 6.755], [3.206, 7.748, 13.875], [4.735, 0.983, 11.661], [2.313, 3.588, 6.388], [0.058, 5.784, 8.163], [3.59, 7.022, 9.84], [5.218, 6.466, 12.594], [0.138, 5.9, 6.549], [1.889, 1.726, 8.62], [4.27, 7.786, 12.636], [4.656, 7.613, 8.73], [2.145, 6.971, 9.105], [1.965, 8.725, 14.258], [8.065, 3.883, 9.894], [2.177, 0.62, 5.944], [10.296, 10.442, 9.226], [7.308, 4.716, 12.259], [2.072, 0.878, 12.099], [8.265, 2.228, 11.793], [8.821, 9.131, 5.867], [3.919, 3.954, 6.297], [5.776, 3.847, 8.344], [0.394, 7.495, 6.199], [2.238, 0.575, 7.553], [6.264, 9.827, 5.684], [5.709, 10.171, 11.666], [7.304, 8.705, 6.312], [3.291, 1.642, 11.35], [0.926, 5.951, 9.48], [1.783, 5.328, 12.388], [8.843, 0.192, 9.951], [6.272, 5.777, 10.197], [3.534, 7.951, 11.179], [2.629, 4.6, 11.186], [7.601, 5.665, 6.395], [6.919, 4.729, 9.148], [8.568, 0.683, 11.5], [5.145, 9.143, 12.782], [7.612, 5.646, 8.017], [3.767, 5.517, 10.467], [9.173, 5.46, 5.948], [9.931, 0.338, 12.312], [2.057, 3.175, 7.936], [10.387, 9.056, 6.355], [0.794, 9.783, 10.344], [5.102, 0.3, 6.341], [6.582, 6.088, 11.762], [5.566, 8.991, 8.69], [1.501, 4.506, 10.004], [0.895, 10.278, 11.896], [8.396, 3.787, 11.496], [7.103, 7.134, 5.858], [7.606, 7.32, 11.898], [1.957, 2.213, 5.522], [0.185, 5.669, 12.147], [1.336, 4.87, 6.038], [5.75, 9.518, 10.188], [10.03, 6.528, 13.308], [3.274, 3.223, 11.714], [0.073, 6.513, 10.733], [2.98, 1.552, 9.773], [7.238, 10.47, 12.065], [4.853, 2.762, 19.144], [5.028, 6.28, 16.31], [4.888, 6.82, 20.867], [1.367, 7.169, 22.983], [6.17, 8.681, 16.187], [8.341, 1.64, 20.738], [8.366, 5.804, 24.459], [10.117, 4.504, 24.088], [4.869, 1.92, 22.986], [4.869, 5.801, 24.456], [10.23, 5.412, 20.383], [8.583, 7.719, 16.96], [1.384, 2.726, 19.044], [8.396, 8.036, 19.133], [6.615, 9.753, 24.085], [6.62, 4.508, 24.086], [1.449, 4.283, 20.601], [6.602, 0.21, 20.392], [6.615, 8.28, 22.694], [3.181, 8.915, 19.258], [1.366, 1.918, 22.988], [10.179, 6.795, 18.946], [1.366, 8.609, 24.508], [8.365, 0.551, 24.463], [4.94, 8.019, 19.297], [10.036, 0.192, 20.393], [10.115, 9.755, 24.086], [3.118, 3.03, 22.702], [10.117, 3.03, 22.7], [8.364, 8.61, 24.506], [4.87, 3.361, 24.513], [4.314, 0.071, 17.066], [1.238, 1.611, 20.768], [4.833, 4.301, 20.564], [3.083, 3.962, 18.731], [4.863, 0.551, 24.458], [10.117, 8.28, 22.696], [3.117, 8.282, 22.696], [2.529, 10.114, 14.939], [8.366, 7.168, 22.981], [3.115, 5.397, 20.408], [3.159, 1.39, 18.999], [4.866, 7.169, 22.982], [3.118, 4.504, 24.088], [8.464, 2.578, 17.0], [1.368, 5.8, 24.457], [1.267, 9.59, 20.655], [6.665, 5.386, 20.39], [8.319, 6.88, 20.812], [10.456, 0.251, 15.855], [1.238, 8.213, 19.161], [4.894, 3.461, 17.008], [8.368, 3.361, 24.513], [8.298, 9.571, 20.602], [10.114, 5.752, 22.501], [4.971, 9.544, 20.734], [8.367, 1.918, 22.988], [4.922, 1.599, 20.86], [1.366, 3.358, 24.516], [3.109, 0.503, 22.502], [8.453, 4.385, 20.612], [3.117, 5.753, 22.502], [10.112, 0.502, 22.503], [3.144, 0.065, 20.484], [4.866, 8.609, 24.509], [6.614, 0.503, 22.502], [8.46, 2.941, 19.118], [1.502, 6.856, 20.777], [1.364, 0.55, 24.46], [6.618, 5.753, 22.498], [6.62, 3.031, 22.699], [3.115, 9.756, 24.086], [6.384, 1.308, 18.656], [7.431, 6.648, 14.549], [0.82, 8.179, 15.315], [1.597, 1.991, 17.078], [1.644, 9.477, 17.514], [6.388, 1.262, 15.76], [3.736, 5.146, 17.088], [6.549, 9.244, 18.779], [6.26, 10.344, 16.927], [6.614, 6.718, 18.811], [10.021, 9.265, 18.873], [8.53, 7.369, 13.344], [6.692, 3.202, 16.121], [6.649, 3.822, 19.008], [2.364, 5.149, 16.079], [3.449, 6.478, 18.638], [10.211, 3.943, 18.865], [8.82, 8.89, 14.256], [9.661, 9.01, 15.824], [2.461, 0.348, 16.686], [7.411, 4.988, 16.744], [10.028, 1.399, 18.703], [6.939, 6.702, 16.257], [6.586, 3.626, 14.494], [8.298, 10.291, 16.947], [9.465, 1.138, 16.992]]}, "structure_after_r2SCAN": {"cell_angstrom": [10.5, 10.5, 30.0], "elements": "O O O O O O O O O O Si O O Si O Si O Si Si Si O O Si O Si Si O O O O O O O O O Si Si Si Si O O O O Si Si Si Si O O O O O O Si O Si Si Si O Si Si O O O Si O O O O O O O Hf O O Hf O O O Hf Hf O Hf O Hf Hf Hf Hf O Hf O O Hf O O O Hf Hf Hf O O O O O O O O O O O O Hf Hf O Hf Hf O O O Hf O O Hf O O O O O Hf O O O O O O Hf O O Hf O O O O Hf O O O O O O Nb O Nb O O Al Nb O O O O O Nb Nb O O Nb O O Al", "tags": "00000010100110011001011100111000000101111111001101010010101110101011111111121122221111221121212211222221111222121122121111112121212212212211222211111111111111111111111111", "positions_angstrom": [[5.554, 1.892, 6.46], [6.562, 4.452, 5.952], [10.26, 9.547, 7.898], [0.335, 1.472, 9.016], [4.855, 10.169, 7.825], [3.696, 0.195, 5.484], [9.863, 4.286, 11.904], [0.95, 10.071, 5.571], [1.335, 9.028, 12.944], [6.982, 8.707, 7.926], [5.445, 3.518, 6.755], [3.296, 7.546, 13.836], [4.684, 0.899, 11.702], [2.313, 3.588, 6.388], [0.058, 5.784, 8.163], [3.616, 6.973, 9.817], [5.264, 6.346, 12.617], [0.138, 5.9, 6.549], [1.889, 1.726, 8.62], [4.344, 7.672, 12.604], [4.656, 7.613, 8.73], [2.166, 6.942, 9.102], [2.114, 8.545, 14.262], [8.034, 3.835, 9.904], [2.177, 0.62, 5.944], [10.296, 10.442, 9.226], [7.271, 4.545, 12.316], [2.021, 0.874, 12.122], [8.407, 2.16, 11.798], [8.821, 9.131, 5.867], [3.919, 3.954, 6.297], [5.776, 3.847, 8.344], [0.394, 7.495, 6.199], [2.238, 0.575, 7.553], [6.264, 9.827, 5.684], [5.703, 10.122, 11.68], [7.304, 8.705, 6.312], [3.263, 1.596, 11.36], [0.939, 5.936, 9.472], [1.826, 5.277, 12.365], [8.852, 0.147, 9.975], [6.382, 5.799, 10.254], [3.586, 7.87, 11.176], [2.663, 4.559, 11.155], [7.601, 5.665, 6.395], [6.919, 4.729, 9.148], [8.588, 0.597, 11.53], [5.189, 9.044, 12.78], [7.612, 5.646, 8.017], [3.813, 5.456, 10.422], [9.173, 5.46, 5.948], [9.905, 0.147, 12.379], [2.057, 3.175, 7.936], [10.387, 9.056, 6.355], [0.796, 9.77, 10.359], [5.102, 0.3, 6.341], [6.656, 5.981, 11.849], [5.566, 8.991, 8.69], [1.512, 4.488, 9.994], [0.903, 10.208, 11.928], [8.412, 3.718, 11.493], [7.103, 7.134, 5.858], [7.675, 7.175, 12.196], [1.957, 2.213, 5.522], [0.234, 5.644, 12.136], [1.336, 4.87, 6.038], [5.766, 9.498, 10.195], [10.18, 6.487, 13.36], [3.289, 3.18, 11.707], [0.108, 6.507, 10.74], [2.963, 1.516, 9.785], [7.221, 10.458, 12.093], [5.456, 2.259, 19.592], [5.554, 5.784, 16.75], [5.514, 6.281, 21.316], [2.011, 6.599, 23.437], [6.644, 8.177, 16.776], [8.946, 1.092, 21.189], [9.01, 5.233, 24.913], [10.761, 3.934, 24.542], [5.513, 1.35, 23.44], [5.513, 5.23, 24.91], [10.875, 4.904, 20.82], [9.128, 7.225, 17.338], [2.022, 2.168, 19.504], [9.027, 7.519, 19.55], [7.259, 9.183, 24.539], [7.263, 3.937, 24.54], [2.078, 3.742, 21.076], [7.213, -0.341, 20.845], [7.259, 7.71, 23.148], [3.839, 8.483, 19.592], [2.01, 1.348, 23.442], [10.817, 6.276, 19.365], [2.009, 8.039, 24.962], [9.009, -0.019, 24.917], [5.552, 7.486, 19.745], [10.671, -0.368, 20.84], [10.759, 9.184, 24.54], [3.762, 2.46, 23.156], [10.761, 2.46, 23.154], [9.008, 8.04, 24.96], [5.514, 2.79, 24.967], [4.729, -0.366, 17.33], [1.83, 1.065, 21.227], [5.452, 3.778, 21.004], [3.682, 3.453, 19.176], [5.507, -0.019, 24.912], [10.761, 7.71, 23.15], [3.761, 7.711, 23.15], [2.815, 9.809, 15.07], [9.01, 6.598, 23.435], [3.721, 4.872, 20.858], [3.809, 0.944, 19.567], [5.51, 6.598, 23.436], [3.762, 3.934, 24.542], [9.035, 2.081, 17.495], [2.011, 5.229, 24.911], [1.926, 9.048, 21.044], [7.294, 4.848, 20.832], [8.966, 6.347, 21.242], [10.965, -0.235, 16.326], [1.899, 7.69, 19.521], [5.53, 2.993, 17.468], [9.012, 2.791, 24.967], [8.933, 9.023, 21.038], [10.758, 5.181, 22.955], [5.588, 8.979, 21.214], [9.011, 1.348, 23.442], [5.619, 1.07, 21.332], [2.01, 2.788, 24.97], [3.753, -0.068, 22.956], [9.103, 3.866, 21.085], [3.761, 5.183, 22.956], [10.756, -0.068, 22.957], [3.789, -0.473, 20.929], [5.51, 8.038, 24.963], [7.258, -0.068, 22.956], [9.129, 2.442, 19.61], [2.135, 6.327, 21.218], [2.008, -0.02, 24.914], [7.262, 5.182, 22.952], [7.263, 2.461, 23.153], [3.759, 9.186, 24.54], [6.838, 0.707, 19.068], [7.803, 6.284, 14.897], [1.061, 7.885, 15.336], [2.204, 1.332, 17.593], [2.234, 8.705, 17.723], [6.964, 0.769, 16.207], [4.294, 4.628, 17.538], [7.155, 8.711, 19.262], [6.71, 9.909, 17.403], [7.227, 6.174, 19.257], [10.666, 8.745, 19.296], [8.646, 7.2, 13.606], [7.32, 2.732, 16.532], [7.304, 3.266, 19.481], [2.92, 4.561, 16.545], [4.005, 5.984, 19.093], [10.866, 3.435, 19.319], [8.982, 8.641, 14.667], [9.995, 8.585, 16.143], [2.875, -0.289, 16.906], [7.972, 4.536, 17.101], [10.61, 0.874, 19.169], [7.439, 6.251, 16.64], [7.292, 3.107, 14.889], [8.793, 9.804, 17.442], [9.99, 0.611, 17.484]]}, "run_times": ["melt and quench of 2 cells with the learned potential PET-MAD, 64 runs (170 atoms): 2,141 to 6,332 s each on 4 vCPUs (AMD EPYC, Intel Xeon).", "r²SCAN relaxation, 128 runs (170 atoms): 119 to 1,205 s each on 16 vCPUs (AMD EPYC, Intel Xeon).", "HSE06 single point, 4 runs (170 atoms): 407 to 812 s each on 16 vCPUs (AMD EPYC)."]}